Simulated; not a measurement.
{"formula": "RbCr(CO3)2", "space_group": "R-3", "property": "orbital make-up of the electronic states", "method": {"name": "r²SCAN+U (U = 1 eV on Cr), with Löwdin's projections of the states", "program": "our DFT code", "known_error": "In our tests on eleven compounds of Cr to Ni, VASP's U, which acts on other orbitals than our DFT code's, gave the d states 1 to 9 points more of the valence edge, in one made the lowest empty state another band's, and moved the d states' centre up by up to 0.4 eV and the anion's p down by up to 0.6 in the five where those were compared, while another choice of orbitals often changes a share by 10 to 60% of itself."}, "notes": ["Our DFT code projects the states on free atoms' orbitals, made orthogonal by Löwdin's method, and our own script averages over energy, so counts and shares are approximate.", "A shell's centre is the mean energy of the middle 80% of its filled states, over all its element's atoms, and its marks are the means around their 10% and 90% points. Its count includes its share of the bonds, so a formally empty shell has one too.", "What a shell has below the lowest energy that is counted, as in the 2s bands of N, O and F, is left out, so its count can be short.", "Energies are from the valence-band top, and states are counted down to −12 eV, or −17 for Rb 4p. A shell may have gaps between its marks, so its centre is a mean and needn't be a level. Weight in a distant band can pull a mark far out, and the centre too.", "The U lowers the filled states of the shell that it acts on and raises the empty ones, so these figures depend on its size.", "The shares of the highest filled and the lowest empty state are means over any states that are degenerate with them. Those within 0.3 eV can differ, since a flatter band nearby can outweigh that state.", "The rest of the states lies in shells that aren't named, such as most elements' outer s, or in no orbital, as between the atoms. Most metals' empty p shells aren't projected on, so their neighbours' counts and shares take in part of that weight.", "These states are calculated without spin–orbit coupling, which would split Rb 4p.", "The remaining notes are on the crystal's structure and ground state.", "In our tests on oxides, the gap in r²SCAN with a U missed measured ones by 0.5 eV on average, and was about as often too wide as too narrow.", "r²SCAN+U can choose the wrong magnetic order, or give one to a crystal that really has none."], "caution": "The crystal's structure or ground state is in some doubt; see the notes after the results.", "values": {"filled_shells": {"Rb 4p": {"electrons_per_atom": 6.0, "centre_eV": -8.98, "lower_mark_eV": -9.2, "upper_mark_eV": -8.1}, "Cr 3d": {"electrons_per_atom": 4.1, "centre_eV": -2.03, "lower_mark_eV": -6.4, "upper_mark_eV": -0.1}, "C 2p": {"electrons_per_atom": 1.4, "centre_eV": -6.44, "lower_mark_eV": -7.4, "upper_mark_eV": -5.0}, "O 2p": {"electrons_per_atom": 4.8, "centre_eV": -3.61, "lower_mark_eV": -7.8, "upper_mark_eV": -0.8}}, "shares_within_0.3_eV_of_the_valence_band_top_percent": {"O 2p": 50, "Cr 3d": 46, "C 2p": 1, "the rest": 4}, "shares_within_0.3_eV_of_the_conduction_band_bottom_percent": {"Cr 3d": 60, "O 2p": 21, "C 2p": 10, "the rest": 10}, "shares_of_the_highest_filled_state_percent": {"O 2p": 51, "Cr 3d": 45, "C 2p": 1, "the rest": 3}, "shares_of_the_lowest_empty_state_percent": {"Cr 3d": 59, "O 2p": 21, "C 2p": 11, "the rest": 10}, "other_spins_edge_below_the_valence_band_top_eV": 0.49, "other_spins_edge_above_the_conduction_band_bottom_eV": 0.71, "top_and_bottom_have_opposite_spins": false}, "structure": {"cell": {"a": 4.795, "c": 19.295}, "sites": [["Rb", "3a", 0, 0, 0], ["Cr", "3b", 0, 0, 0.5], ["C", "6c", 0, 0, 0.2233], ["O", "18f", 0.0441, 0.4276, 0.8922]], "relaxed_in": "r²SCAN+U (U = 1 eV on Cr)", "starting_structure": "a calculated one from the Alexandria database"}, "ground_state": {"method": "r²SCAN+U", "program": "our DFT code", "energy_above_hull_meV_per_atom": 0, "magnetic_order": "ferromagnetic", "kind_of_order_is_decided_in_this_method": false}, "notes_on_the_results": {"notes": ["The highest energy at which Rb 4p holds most of the states is −8.86 eV, with no empty range between that and the next filled states.", "The remaining notes are on the crystal's structure and ground state.", "The magnetic order is undecided, since the lowest states are too close to rank with confidence."]}, "run_times": {"this_property": ["Our DFT code, r²SCAN+U single point with density of states (10 atoms, 6×6×6 k-mesh, 14×14×14 k-mesh for the density of states, spin-polarised): 26 s on 16 vCPUs (AMD EPYC)."]}}